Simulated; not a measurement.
{"formula": "Fe2VSe4", "space_group": "Cm", "property": "magnetic ground state among collinear orders", "method": {"name": "r²SCAN+rVV10", "program": "dft", "known_error": "On metals of V to Ni other than oxides and halides in our tests, it told rightly whether a magnet has a net moment or is an antiferromagnet in 82 of 96, made strong magnets' net moments 14% too large on average, and gave moments to 13 of 22 that have no magnetic order. Its competing phases and elements may have used any of our builds. Put on one zero, their energies agreed within 0.13 meV per atom in nine of ten, but about one magnetic run in fifty ended in another state."}, "notes": ["The moments are spins alone, and a site's is that within a sphere whose radius is about 0.4 of its atom's shortest bond.", "A label such as Fe1 counts that element's sites, in the structure's order.", "Plain r²SCAN's moments in the antiferromagnetic metals that we tested were about right where the measured ones are large, but 1 to 2 μB too high where those are about 2 μB or less. Plain r²SCAN also gives moments, small or large, to many metals that have no magnetic order.", "Without a U, r²SCAN+rVV10 can turn an insulating sulfide or selenide with moments into a metal, as r²SCAN did GaV₄S₈ in our tests, though most such metals had no gap in HSE06 either."], "caution": "Some of these results are doubtful; see the notes after them.", "structure": {"cell": {"a": 13.212, "b": 3.464, "c": 7.345, "beta": 118.43}, "sites": [["Fe", "2a", 0, 0, 0], ["Fe", "2a", 0.3084, 0, 0.8977], ["V", "2a", 0.6463, 0, 0.8963], ["Se", "2a", 0.1194, 0, 0.6415], ["Se", "2a", 0.4205, 0, 0.7231], ["Se", "2a", 0.6304, 0, 0.2163], ["Se", "2a", 0.8636, 0, 0.15]], "relaxed_in": "r²SCAN+rVV10", "starting_structure": "a calculated one from the Alexandria database"}, "values": {"magnetic_order": "antiferromagnetic", "kind_of_order_is_decided_in_this_method": true, "net_moment_μB_per_formula_unit": 0.0, "site_moments_μB": {"Fe1": [2.84, -2.84], "Fe2": [2.99, -2.99], "V": [1.49, -1.49], "Se1": [0.1, -0.1], "Se4": [0.06, -0.06]}, "list_of_orders": [{"order": "the ground state's order (spins opposed in all of the Fe2–V pairs at 2.75 Å, all of the Fe1–Fe2 pairs at 2.86 Å, all of the Fe1–V pairs at 2.95 Å and all of the Fe1–Fe2 pairs at 5.87 Å)", "energy_meV_per_magnetic_atom": -101}, {"order": "spins opposed in all of the Fe2–V pairs at 2.75 Å, all of the Fe1–Fe2 pairs at 2.86 Å, all of the Fe1–V pairs at 2.95 Å and none of the Fe1–Fe2 pairs at 5.87 Å", "energy_meV_per_magnetic_atom": -99}, {"order": "spins opposed in all of the Fe2–V pairs at 2.75 Å, all of the Fe1–Fe2 pairs at 2.86 Å, none of the Fe1–V pairs at 2.95 Å and all of the Fe1–Fe2 pairs at 5.87 Å", "energy_meV_per_magnetic_atom": -32}, {"order": "Fe opposed to V (spins opposed in all of the Fe2–V pairs at 2.75 Å, none of the Fe1–Fe2 pairs at 2.86 Å, all of the Fe1–V pairs at 2.95 Å and none of the Fe1–Fe2 pairs at 5.87 Å)", "energy_meV_per_magnetic_atom": 0}]}, "ground_state": {"method": "r²SCAN+rVV10", "program": "dft", "energy_above_hull_meV_per_atom": 97}, "notes_on_the_results": {"notes": ["By their coarse meshes of k-points, the list's energies can be several meV off.", "The crystal's relaxation began in space group P1 with 7 atoms in the primitive cell, and ended within 0.03 Å of the higher symmetry of space group Cm.", "Another structure of this formula, one from the Materials Project in space group Cm too but with its atoms arranged differently, lies 55 meV per atom below the crystal.", "Another structure of this formula, one from the Materials Project in space group C2/m, lies 36 meV per atom below the crystal.", "Spins are opposed in all of the Fe2–V pairs at 2.75 Å and in all of the Fe1–Fe2 pairs at 2.86 Å.", "This is the lowest state found from 35 collinear starts. The list's distances and energies, per Fe or V atom, are from rougher runs with fewer k-points, on one structure close to the final one. With the two compared states relaxed and with the full k-points, this state lies 52 meV per Fe or V atom below the state that parallel spins led to. Some spins of a parallel start turned over by themselves, so there is no relaxed parallel state to compare with. The list leaves out further states, from +0.5 up."]}}